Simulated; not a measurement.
{"formula": "Ba2B6O9(OH)4", "space_group": "P2_1", "property": "elastic stiffness", "method": {"name": "r²SCAN, from the stresses under strains of about 1% with the atoms relaxed, at 0 K", "program": "dft", "known_error": "In our tests of r²SCAN on semiconductors and insulators without moments, the bulk modulus was typically 6% from the measured one (167 crystals), and the shear modulus 4%, mostly too high (57)."}, "notes": ["The constants are the independent ones, in Voigt's notation, with x along a and y in the plane of a and b.", "The first three moduli are a polycrystal's, as Hill's means of Reuss's and Voigt's bounds, and they give the sound speeds and the Debye temperature. The hydrostatic bulk modulus is a single crystal's, in the limit of zero pressure. The minimum conductivity is Cahill's estimate of what vibrations alone would carry in the same solid fully disordered, at high temperature, and isn't the crystal's.", "An elastically stable crystal can still have unstable vibrations.", "The remaining notes are on the crystal's structure and ground state.", "The gap in r²SCAN is typically 20 to 30% too narrow, by our tests."], "structure": {"cell": {"a": 6.837, "b": 8.721, "c": 8.474, "beta": 100.68}, "sites": [["Ba", "2a", 0.1952, 0, 0.2822], ["Ba", "2a", 0.2458, 0.1397, 0.7638], ["H", "2a", 0.184, 0.8017, 0.6051], ["H", "2a", 0.3228, 0.5477, 0.7381], ["H", "2a", 0.3789, 0.8387, 0.0062], ["H", "2a", 0.4416, 0.2692, 0.2095], ["B", "2a", 0.0721, 0.3544, 0.0574], ["B", "2a", 0.0955, 0.3638, 0.3667], ["B", "2a", 0.1403, 0.6344, 0.0527], ["B", "2a", 0.355, 0.5699, 0.4089], ["B", "2a", 0.367, 0.463, 0.9636], ["B", "2a", 0.4577, 0.2935, 0.4526], ["O", "2a", 0.0083, 0.5158, 0.0344], ["O", "2a", 0.0375, 0.2944, 0.2075], ["O", "2a", 0.063, 0.7747, 0.0794], ["O", "2a", 0.0823, 0.8736, 0.5573], ["O", "2a", 0.162, 0.5273, 0.3614], ["O", "2a", 0.2507, 0.2705, 0.4657], ["O", "2a", 0.2669, 0.465, 0.7924], ["O", "2a", 0.2802, 0.337, 0.039], ["O", "2a", 0.3351, 0.6137, 0.0411], ["O", "2a", 0.4087, 0.7232, 0.4078], ["O", "2a", 0.4171, 0.9459, 0.0173], ["O", "2a", 0.4879, 0.721, 0.6908], ["O", "2a", 0.4973, 0.962, 0.5481]], "relaxed_in": "r²SCAN", "starting_structure": "a measured one from the Crystallography Open Database"}, "values": {"bulk_modulus_GPa": 66.8, "shear_modulus_GPa": 42.3, "young_modulus_GPa": 105, "poisson_ratio": 0.24, "elastically_stable": true, "elastic_constants_GPa": {"C11": 108, "C12": 40.9, "C13": 34.0, "C22": 192, "C23": 26.2, "C33": 116, "C44": 36.1, "C55": 30.1, "C66": 54.4, "C15": -1.9, "C25": 5.9, "C35": 7.0, "C46": 12.0}, "density_g_per_cm3": 3.69, "hydrostatic_bulk_modulus_GPa": 64.9, "bulk_modulus_bounds_GPa": [64.9, 68.8], "shear_modulus_bounds_GPa": [39.5, 45.2], "universal_anisotropy_index": 0.77, "bulk_over_shear_modulus": 1.58, "young_moduli_along_x_y_z_GPa": [91.6, 174, 103], "linear_compressibilities_along_x_y_z_per_TPa": [6.08, 3.11, 6.23], "longitudinal_sound_speed_km_per_s": 5.78, "transverse_sound_speed_km_per_s": 3.39, "mean_sound_speed_km_per_s": 3.76, "debye_temperature_K": 520, "minimum_lattice_thermal_conductivity_W_per_m_K": 1.5}, "ground_state": {"method": "r²SCAN", "program": "dft", "energy_above_hull_meV_per_atom": 0, "magnetic_order": "none"}, "run_times": {"this_property": ["r²SCAN relaxation in a fixed cell for the elastic constants, 9 runs (50 atoms, 40 k-points): from 38 s (4 steps) to 95 s (7 steps) on 16 vCPUs (AMD EPYC), summing to 10 min."]}}